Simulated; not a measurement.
{"formula": "Cs2PtC2", "space_group": "P-3m1", "property": "point defect", "of": {"defect": "N on C's site"}, "method": {"name": "r²SCAN supercell at one k-point, searched from several starting structures in PBEsol, corrected for its size, and set against HSE06's band edges", "program": "VASP 6.6.1, with our DFT code for the band edges and the permittivity, and pydefect 0.10.1 for the correction"}, "notes": ["Charges from +1 to −1 were calculated, in a supercell of 50 atoms whose images lie 11.4 Å apart. There, at one mean-value k-point, away from Γ, VASP relaxed eight defect structures with PBEsol, and then, with r²SCAN, the best at each charge that the defect held. A relaxation stops, often at its first step in the second functional, once it is predicted to gain under 4 meV more in the first or 8 meV in the second, and that gain is counted. One that runs out of steps may have up to 50 meV left. The size correction (after Kumagai and Oba) uses a static permittivity of 7 to 27 by axis.", "Only the nearest neighbours are listed, so longer bonds may be left out.", "The remaining notes are on the crystal's structure and ground state.", "In an intermetallic compound, boride, carbide or silicide of a transition metal, the gap in r²SCAN can be too wide as well as too narrow.", "With spin–orbit coupling a gap in r²SCAN is usually too narrow, so it needn't be nearer the real one than the gap without."], "caution": "Some of these results are doubtful; see the notes after them.", "values": {"host_band_gap_eV": 1.93, "stable_charges": [1, 0], "further_charges_may_be_stable": true, "transition_levels": [{"charges": "+1/0", "above_valence_band_eV": null, "below_conduction_band_eV": null}], "formation_energy_with_fermi_level_at_valence_band_top_eV": {"+1": -1.11, "0": null}, "formation_energy_with_fermi_level_in_mid_gap_eV": -0.14, "growth_for_these_energies": {"favours_the_defect": "most", "chemical_potentials_from_elements_at_0_K_eV": {"N": -1.3, "C": -0.22}, "in_equilibrium_with": ["solid Cs₂Pt₃ from Alexandria", "solid Cs₂CN₂ from the Materials Project"]}}, "structure": {"cell": {"a": 5.69, "c": 5.216}, "sites": [["Cs", "2d", "1/3", "2/3", 0.2757], ["Pt", "1a", 0, 0, 0], ["C", "2c", 0, 0, 0.3786]], "relaxed_in": "r²SCAN", "starting_structure": "a measured one from the Crystallography Open Database"}, "ground_state": {"method": "r²SCAN", "program": "our DFT code", "energy_above_hull_meV_per_atom": 0, "magnetic_order": "none"}, "notes_on_the_results": {"notes": ["Aligned by the mean electrostatic potential, HSE06's valence-band top lies 0.42 eV below r²SCAN's, and its conduction-band bottom 0.17 eV above r²SCAN's, whose gap is 1.34 eV with the supercell's settings. These values leave out spin–orbit coupling, which narrows the ground state's gap by 0.41 eV. Unless it is said below, a deep level stays put while those edges move, so its depth changes by that edge's shift.", "The level (+1/0) isn't settled: at a charge of 0, the search for a trapped electron found only one that has at most a quarter of its orbital on any one atom, and whose depth this method can't give. Such a carrier can still be a small polaron that one atom shares with its neighbours. By r²SCAN or r²SCAN+rVV10, with the self-interaction taken out, most that we examined had over two thirds of their orbital on seven atoms. It isn't known whether the defect can turn negative.", "At a charge of +1, it has 1 C at 1.20 Å, where C had 1 C at 1.27 Å.", "At a charge of −1 the extra electrons spread widely from each of the search's usual starting structures that settled in PBEsol, whose conduction band lies too low. So two distorted starting structures were relaxed again at a k-point where that band lies 0.21 eV higher. None gave a settled structure with those electrons localised in the gap. A DX centre isn't ruled out.", "These further numbers aren't settled. A state at a charge of 0 isn't counted, since a carrier might trap itself more deeply. If it is counted, then by r²SCAN's own states, at +1, 0 and −1, (+1/0) lies 0.13 eV below the conduction-band bottom. A carrier in a wide orbital is counted from its band edge there, and moves with it from r²SCAN to HSE06. The energy of an electron in a wide orbital depends on the cell. At its one k-point, the perfect crystal's lowest empty level lies 0.23 eV above the conduction-band bottom. At a charge of 0 the search for a trapped electron found one that is bound by 0.42 eV, but only 17% of it lies on its leading atom. The distortion that traps the electron costs 0.21 eV, so that its light would peak at 1.30 eV.", "These numbers aren't settled, and are only for information. With the Fermi level at the valence-band top, the formation energy came out at 0.78 eV or less at a charge of 0. A bound isn't a run's energy, but that of the next charge with a weakly bound carrier added.", "With the Fermi level at the valence-band top, the formation energy is 2.81 eV at a charge of −1. By these runs that charge is never stable, and in a larger cell the defect may not keep it.", "N₂ is taken as no richer than at 1000 K and 1 bar, and all else is at 0 K. With the Fermi level less than 1.11 eV above the valence-band top its energy is below zero, so it would form until it had pushed the Fermi level back."], "on_the_method": {"known_error": "Twenty donors' levels were 0.15 eV from measured ones on average, but the seven deeper than 0.1 eV were 0.4 off and the worst 1.4; formation energies were 0.5 eV off for Schottky and Frenkel pairs, nearly all in halides, and a like calculation of neutral oxygen vacancies was 0.8 eV off."}}, "run_times": {"this_property": ["Our DFT code, r²SCAN single point, 2 runs (5 atoms): 7 s (80 k-points) and 7 s (336 k-points) on 4 vCPUs (AMD EPYC).", "Our DFT code, HSE06 single point with band energies (5 atoms, 5×5×5 k-mesh, bands at 8 k-points): 74 s on 16 vCPUs (Intel Xeon).", "Our DFT code, r²SCAN single point with band energies (5 atoms, 150 k-points, bands at 4 k-points): 7 s on 4 vCPUs (Intel Xeon).", "Our DFT code, r²SCAN DFPT Γ-point phonons, permittivity and Born charges with their ground state (5 atoms, 180 k-points, 9×9×9 k-mesh for the density and further k-points of its own for the field's response): 30 s on 16 vCPUs (AMD EPYC).", "Our DFT code, r²SCAN DFPT Γ-point phonons with their ground state (5 atoms, 750 k-points): 24 s on 16 vCPUs (AMD EPYC).", "pydefect, finite-size charge corrections, 13 runs: 2 to 4 s each on 4 vCPUs, summing to 32 s.", "Its runs, timed or not, include those on the perfect crystal, and any on an element, but not those behind its hull of competing phases."]}}